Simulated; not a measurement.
{"pair": "Si–Ru", "atomic_numbers": [14, 44], "series": ["Short-range repulsion between Si and another atom", "Short-range repulsion between Ru and another atom"], "about": "The energy of two neutral atoms as they're pushed together, over that of the separate atoms in the same method. It sets how an ion scatters and slows in plasma etching, sputtering and implantation. Each value is that of the lowest electronic state found with the nuclei at rest. A real collision can be too fast to stay in that state, and can eject electrons, and in a solid the neighbours change the last few eV.", "method": "All-electron calculations in PySCF, spin-unrestricted, with scalar relativity (spin-free X2C), Gaussian nuclei, density fitting and no spin–orbit coupling. The basis is Dyall's uncontracted all-electron triple-zeta one, to which we added even-tempered diffuse functions, and d and f functions in its gaps. It has no counterpoise correction. Of the functionals, r²SCAN is the main one, and only ωB97M-V has a term for dispersion.", "search": "At each distance r²SCAN searched the spins and the numbers of filled σ, π, δ and φ orbitals, in the like double-zeta basis, with real orbitals and the symmetry C2v. It moved one electron at a time, tried the neighbouring distances' configurations and orbitals, and tried opposite spins on the two atoms. The other methods ranked up to twelve of its configurations within 2 eV of its lowest, in that basis. Its own lowest few and each of theirs were then run in the triple-zeta basis, where each method gives its lowest. They all start from r²SCAN's orbitals, so they can miss a state that it puts higher or lacks, as where Hartree–Fock would part the two spins further, or slide into another of the same symmetry. No solution's stability was tested, so one may be a saddle point, and too high. For each free atom, up to eight within 2 eV were run in every method. A d-block atom was also run from every high-spin filling of its s and d orbitals, and of their hybrids. Under about 100 eV, Hartree–Fock then made a like search of its own for the pair, and gives the lower of its two results. MP2 and CCSD(T) weren't run on that search's states.", "correlated_methods": "CCSD(T) is unrestricted MP2 in the triple-zeta basis, plus the difference between CCSD(T) and MP2 in the double-zeta one, without its highest empty orbitals. For the pair it's the lowest over the configurations that are lowest in r²SCAN, ωB97M-V or MP2. A run with an amplitude over 0.6 has broken down, and isn't counted, for the pair or for an atom. CCSD(T) also needs the same Hartree–Fock determinant in both bases. So under 100 eV it isn't given where a jump in the difference between their MP2 correlation energies suggests otherwise, as at about 0.2% of points. MP2 and CCSD(T) correlate the outer 28 of the 58 electrons, and are given only at distances where a gap still lies between those and the rest. In MP2 tests of four heavy pairs that freeze shallow shells, that raised the repulsion by up to 4% at 20 to 110 eV, and by up to 16% at a few eV.", "formulas": "ZBL, Kr–C and Molière aren't calculations of this pair. They're the general screened Coulomb formulas that simulators of sputtering and implantation use, with the last two on Firsov's screening length, as in SDTrimSP's manual (Mutzke et al., report IPP 2019-02).", "numerical_checks": "A sample of 89 pairs was searched again, about twice as widely. Atoms with open d shells are the hardest to search, and there is one such atom in 39 of those pairs, and two in 14. Of the sample's 1845 distances, the second search was over 0.05 eV lower at 5 (at worst by 0.08 eV, for Mg–La at 2.2 Å, or 4% of its energy of 2.11 eV), and the first at 4 (at worst by 0.12 eV, for Br–Zr at 2 Å, or 7.1% of its energy of -1.67 eV). At 24 test geometries of 12 pairs, a much finer grid, exact integrals on the same density, and dropping fewer nearly dependent functions each moved r²SCAN's repulsion by at most 0.004 eV, and at most 0.7%.", "lab_check": "This sort of pair hasn't been checked against measurements, which we have only for pairs of noble gases. Pairs of noble gases missed our check against 26 curves of 14 pairs, which were fitted to the scattering of fast beams between 1954 and 1974, and mostly come from one review (Leonas, Sov. Phys. Usp. 15, 266 (1973)). At the middles of those curves, from 0.4 to 78 eV, r²SCAN's closest approach is off by a mean 5.4% (the mark was 5%, the signed mean is +3.7% and the worst 13%), CCSD(T)'s by 5.4% and the ZBL formula's by 9.7%. In its changes between pairs, of a mean 0.61 Å, r²SCAN is off by 21% (the mark was a third), with the right sign in 219 of the 222 over 0.1 Å.", "doubts": ["Some of these results are doubtful; see the notes after them."], "free_atoms_in_r²SCAN": {"Si": {"spin": 2, "highest_filled_level_eV": -4.9}, "Ru": {"spin": 4, "highest_filled_level_eV": -4.29}}, "energies_eV": [{"distance_Å": 0.2, "r²SCAN": 11115.4, "LDA": 11096.1, "PBE0": 11111.7, "ωB97M-V": 11116.0, "Hartree–Fock": 11126.6, "MP2": 11121.3, "CCSD(T)": 11122.6, "ZBL": 11042.2, "Kr–C": 10884.9, "Molière": 10574.0}, {"distance_Å": 0.25, "r²SCAN": 6807.6, "LDA": 6792.1, "PBE0": 6804.8, "ωB97M-V": 6808.1, "Hartree–Fock": 6815.8, "MP2": 6810.9, "CCSD(T)": 6811.9, "ZBL": 6814.4, "Kr–C": 6775.9, "Molière": 6726.7}, {"distance_Å": 0.3, "r²SCAN": 4463.9, "LDA": 4450.1, "PBE0": 4461.6, "ωB97M-V": 4464.3, "Hartree–Fock": 4471.5, "MP2": 4466.5, "CCSD(T)": 4467.5, "ZBL": 4450.7, "Kr–C": 4463.5, "Molière": 4570.2}, {"distance_Å": 0.35, "r²SCAN": 3102.9, "LDA": 3090.3, "PBE0": 3101.2, "ωB97M-V": 3103.4, "Hartree–Fock": 3111.6, "MP2": 3105.8, "CCSD(T)": 3106.9, "ZBL": 3031.8, "Kr–C": 3060.6, "Molière": 3250.4}, {"distance_Å": 0.4, "r²SCAN": 2220.1, "LDA": 2209.1, "PBE0": 2218.7, "ωB97M-V": 2220.3, "Hartree–Fock": 2228.7, "MP2": 2222.1, "CCSD(T)": 2223.3, "ZBL": 2134.3, "Kr–C": 2163.4, "Molière": 2388.3}, {"distance_Å": 0.45, "r²SCAN": 1588.8, "LDA": 1580.1, "PBE0": 1587.6, "ωB97M-V": 1588.8, "Hartree–Fock": 1594.6, "MP2": 1589.1, "CCSD(T)": 1590.0, "ZBL": 1542.9, "Kr–C": 1566.9, "Molière": 1796.9}, {"distance_Å": 0.5, "r²SCAN": 1157.5, "LDA": 1150.3, "PBE0": 1156.8, "ωB97M-V": 1157.6, "Hartree–Fock": 1162.1, "MP2": 1157.1, "CCSD(T)": 1158.0, "ZBL": 1139.9, "Kr–C": 1157.9, "Molière": 1376.0}, {"distance_Å": 0.6, "r²SCAN": 659.5, "LDA": 654.0, "PBE0": 659.3, "ωB97M-V": 659.8, "Hartree–Fock": 664.5, "MP2": 659.4, "CCSD(T)": 660.4, "ZBL": 655.0, "Kr–C": 663.8, "Molière": 837.4}, {"distance_Å": 0.7, "r²SCAN": 400.8, "LDA": 396.1, "PBE0": 400.5, "ωB97M-V": 400.8, "Hartree–Fock": 405.2, "MP2": 400.7, "CCSD(T)": 401.5, "ZBL": 396.5, "Kr–C": 400.5, "Molière": 527.3}, {"distance_Å": 0.8, "r²SCAN": 251.5, "LDA": 247.4, "PBE0": 251.2, "ωB97M-V": 251.4, "Hartree–Fock": 255.6, "MP2": 251.3, "CCSD(T)": 252.0, "ZBL": 249.4, "Kr–C": 251.2, "Molière": 339.7}, {"distance_Å": 0.9, "r²SCAN": 157.9, "LDA": 154.2, "PBE0": 157.8, "ωB97M-V": 158.0, "Hartree–Fock": 162.3, "MP2": 157.6, "CCSD(T)": 158.4, "ZBL": 161.7, "Kr–C": 162.3, "Molière": 222.5}, {"distance_Å": 1.0, "r²SCAN": 97.36, "LDA": 93.75, "PBE0": 97.29, "ωB97M-V": 97.26, "Hartree–Fock": 102.3, "MP2": 96.41, "CCSD(T)": 97.57, "ZBL": 107.3, "Kr–C": 107.2, "Molière": 147.6}, {"distance_Å": 1.1, "r²SCAN": 58.89, "LDA": 55.75, "PBE0": 59.0, "ωB97M-V": 58.82, "Hartree–Fock": 64.36, "MP2": 57.55, "CCSD(T)": 59.06, "ZBL": 72.75, "Kr–C": 72.15, "Molière": 98.97}, {"distance_Å": 1.2, "r²SCAN": 35.16, "LDA": 32.36, "PBE0": 35.34, "ωB97M-V": 34.99, "Hartree–Fock": 40.55, "MP2": 33.54, "CCSD(T)": 35.21, "ZBL": 50.19, "Kr–C": 49.22, "Molière": 66.89}, {"distance_Å": 1.3, "r²SCAN": 20.56, "LDA": 18.0, "PBE0": 20.72, "ωB97M-V": 20.23, "Hartree–Fock": 25.62, "MP2": 18.92, "CCSD(T)": 20.54, "ZBL": 35.19, "Kr–C": 33.94, "Molière": 45.53}, {"distance_Å": 1.4, "r²SCAN": 11.43, "LDA": 9.023, "PBE0": 11.54, "ωB97M-V": 10.95, "Hartree–Fock": 15.71, "MP2": 9.744, "CCSD(T)": 11.34, "ZBL": 25.04, "Kr–C": 23.61, "Molière": 31.18}, {"distance_Å": 1.5, "r²SCAN": 5.309, "LDA": 3.271, "PBE0": 5.547, "ωB97M-V": 5.064, "Hartree–Fock": 9.456, "MP2": 3.85, "CCSD(T)": 5.457, "ZBL": 18.06, "Kr–C": 16.54, "Molière": 21.46}, {"distance_Å": 1.6, "r²SCAN": 1.294, "LDA": -0.554, "PBE0": 1.563, "ωB97M-V": 1.341, "Hartree–Fock": 5.536, "MP2": -0.117, "CCSD(T)": 1.469, "ZBL": 13.19, "Kr–C": 11.66, "Molière": 14.84}, {"distance_Å": 1.8, "r²SCAN": -2.746, "LDA": -4.443, "PBE0": -2.391, "ωB97M-V": -2.552, "Hartree–Fock": 1.541, "MP2": -3.244, "CCSD(T)": -2.469, "ZBL": 7.273, "Kr–C": 5.87, "Molière": 7.171}, {"distance_Å": 2.0, "r²SCAN": -3.96, "LDA": -5.563, "PBE0": -3.532, "ωB97M-V": -3.593, "Hartree–Fock": -0.042, "MP2": -5.059, "CCSD(T)": -3.89, "ZBL": 4.17, "Kr–C": 2.999, "Molière": 3.509}], "closest_approach": {"about": "The turning point of a head-on collision with that energy in the centre-of-mass frame, by interpolating each method's energies.", "values": [{"energy_eV": 1, "distance_Å": {"r²SCAN": 1.61, "LDA": 1.553, "PBE0": 1.619, "ωB97M-V": 1.612, "Hartree–Fock": 1.839, "MP2": 1.564, "CCSD(T)": 1.616, "ZBL": 2.569, "Kr–C": 2.334, "Molière": 2.358}, "formulas'_errors_in_%_of_r²SCAN's_distance": {"ZBL": 59.6, "Kr–C": 45.0, "Molière": 46.5}, "of_the_methods_but_Hartree–Fock": {"spread_in_%_of_r²SCAN's_distance": 4.1, "against_ZBL": "all stop the atoms closer together"}}, {"energy_eV": 3, "distance_Å": {"r²SCAN": 1.552, "LDA": 1.506, "PBE0": 1.558, "ωB97M-V": 1.55, "Hartree–Fock": 1.71, "MP2": 1.518, "CCSD(T)": 1.556, "ZBL": 2.124, "Kr–C": 2.0, "Molière": 2.044}, "formulas'_errors_in_%_of_r²SCAN's_distance": {"ZBL": 36.9, "Kr–C": 28.9, "Molière": 31.8}, "of_the_methods_but_Hartree–Fock": {"spread_in_%_of_r²SCAN's_distance": 3.4, "against_ZBL": "all stop the atoms closer together"}}, {"energy_eV": 10, "distance_Å": {"r²SCAN": 1.42, "LDA": 1.387, "PBE0": 1.422, "ωB97M-V": 1.413, "Hartree–Fock": 1.489, "MP2": 1.396, "CCSD(T)": 1.419, "ZBL": 1.691, "Kr–C": 1.644, "Molière": 1.708}, "formulas'_errors_in_%_of_r²SCAN's_distance": {"ZBL": 19.1, "Kr–C": 15.8, "Molière": 20.3}, "of_the_methods_but_Hartree–Fock": {"spread_in_%_of_r²SCAN's_distance": 2.5, "against_ZBL": "all stop the atoms closer together"}}, {"energy_eV": 30, "distance_Å": {"r²SCAN": 1.23, "LDA": 1.214, "PBE0": 1.231, "ωB97M-V": 1.229, "Hartree–Fock": 1.266, "MP2": 1.22, "CCSD(T)": 1.23, "ZBL": 1.346, "Kr–C": 1.334, "Molière": 1.41}, "formulas'_errors_in_%_of_r²SCAN's_distance": {"ZBL": 9.4, "Kr–C": 8.4, "Molière": 14.6}, "of_the_methods_but_Hartree–Fock": {"spread_in_%_of_r²SCAN's_distance": 1.4, "against_ZBL": "all stop the atoms closer together"}}, {"energy_eV": 100, "distance_Å": {"r²SCAN": 0.995, "LDA": 0.987, "PBE0": 0.994, "ωB97M-V": 0.994, "Hartree–Fock": 1.005, "MP2": 0.993, "CCSD(T)": 0.995, "ZBL": 1.018, "Kr–C": 1.017, "Molière": 1.097}, "formulas'_errors_in_%_of_r²SCAN's_distance": {"ZBL": 2.3, "Kr–C": 2.3, "Molière": 10.3}, "of_the_methods_but_Hartree–Fock": {"spread_in_%_of_r²SCAN's_distance": 0.8, "against_ZBL": "all stop the atoms closer together"}}, {"energy_eV": 300, "distance_Å": {"r²SCAN": 0.762, "LDA": 0.759, "PBE0": 0.762, "ωB97M-V": 0.762, "Hartree–Fock": 0.765, "MP2": 0.762, "CCSD(T)": 0.762, "ZBL": 0.759, "Kr–C": 0.761, "Molière": 0.829}, "formulas'_errors_in_%_of_r²SCAN's_distance": {"ZBL": -0.3, "Kr–C": -0.1, "Molière": 8.8}, "of_the_methods_but_Hartree–Fock": {"spread_in_%_of_r²SCAN's_distance": 0.5, "against_ZBL": "they disagree on the sign"}}, {"energy_eV": 1000, "distance_Å": {"r²SCAN": 0.525, "LDA": 0.523, "PBE0": 0.524, "ωB97M-V": 0.525, "Hartree–Fock": 0.525, "MP2": 0.525, "CCSD(T)": 0.525, "ZBL": 0.523, "Kr–C": 0.525, "Molière": 0.563}, "formulas'_errors_in_%_of_r²SCAN's_distance": {"ZBL": -0.4, "Kr–C": 0.1, "Molière": 7.4}, "of_the_methods_but_Hartree–Fock": {"spread_in_%_of_r²SCAN's_distance": 0.2, "against_ZBL": "all stop the atoms farther apart"}}, {"energy_eV": 3000, "distance_Å": {"r²SCAN": 0.3549, "LDA": 0.3543, "PBE0": 0.3548, "ωB97M-V": 0.3549, "Hartree–Fock": 0.3553, "MP2": 0.355, "CCSD(T)": 0.3551, "ZBL": 0.3514, "Kr–C": 0.3528, "Molière": 0.3626}, "formulas'_errors_in_%_of_r²SCAN's_distance": {"ZBL": -1.0, "Kr–C": -0.6, "Molière": 2.2}, "of_the_methods_but_Hartree–Fock": {"spread_in_%_of_r²SCAN's_distance": 0.2, "against_ZBL": "all stop the atoms farther apart"}}]}, "momentum_transfer_cross_section": {"about": "The classical scattering integral of 1 − cos θ over the impact area, at that energy in the centre-of-mass frame, by our own quadrature. A calculated curve counts only where it's positive, so the pair's attraction is left out. The nuclear stopping is the energy that the moving atom loses to one at rest, integrated over the impact area, and so is that area times half its loss in a head-on collision. It's for the elements' mean masses, and leaves out electronic stopping.", "values": [{"energy_eV": 100, "area_Å²": {"r²SCAN": 3.59, "LDA": 3.53, "PBE0": 3.6, "ωB97M-V": 3.59, "Hartree–Fock": 3.69, "MP2": 3.57, "CCSD(T)": 3.6, "ZBL": 3.87, "Kr–C": 3.86, "Molière": 4.43}, "formulas'_errors_in_%_of_r²SCAN's_area": {"ZBL": 7.7, "Kr–C": 7.4, "Molière": 23.3}, "nuclear_stopping": {"Si on Ru": {"energy_in_the_laboratory_eV": 128, "eV_Å²": {"r²SCAN": 156.0, "ZBL": 168.0}}, "Ru on Si": {"energy_in_the_laboratory_eV": 460, "eV_Å²": {"r²SCAN": 563.0, "ZBL": 606.0}}}}, {"energy_eV": 300, "area_Å²": {"r²SCAN": 2.24, "LDA": 2.22, "PBE0": 2.23, "ωB97M-V": 2.24, "Hartree–Fock": 2.25, "MP2": 2.24, "CCSD(T)": 2.24, "ZBL": 2.23, "Kr–C": 2.24, "Molière": 2.64}, "formulas'_errors_in_%_of_r²SCAN's_area": {"ZBL": -0.5, "Kr–C": 0.0, "Molière": 18.2}, "nuclear_stopping": {"Si on Ru": {"energy_in_the_laboratory_eV": 383, "eV_Å²": {"r²SCAN": 292.0, "ZBL": 290.0}}, "Ru on Si": {"energy_in_the_laboratory_eV": 1380, "eV_Å²": {"r²SCAN": 1050.0, "ZBL": 1040.0}}}}, {"energy_eV": 1000, "area_Å²": {"r²SCAN": 1.12, "LDA": 1.11, "PBE0": 1.12, "ωB97M-V": 1.12, "Hartree–Fock": 1.12, "MP2": 1.12, "CCSD(T)": 1.12, "ZBL": 1.1, "Kr–C": 1.11, "Molière": 1.31}, "formulas'_errors_in_%_of_r²SCAN's_area": {"ZBL": -1.4, "Kr–C": -0.5, "Molière": 16.9}, "nuclear_stopping": {"Si on Ru": {"energy_in_the_laboratory_eV": 1278, "eV_Å²": {"r²SCAN": 487.0, "ZBL": 480.0}}, "Ru on Si": {"energy_in_the_laboratory_eV": 4599, "eV_Å²": {"r²SCAN": 1750.0, "ZBL": 1730.0}}}}, {"energy_eV": 3000, "area_Å²": {"r²SCAN": 0.538, "LDA": 0.537, "PBE0": 0.538, "ωB97M-V": 0.538, "Hartree–Fock": 0.539, "MP2": 0.539, "CCSD(T)": 0.539, "ZBL": 0.525, "Kr–C": 0.531, "Molière": 0.588}, "formulas'_errors_in_%_of_r²SCAN's_area": {"ZBL": -2.4, "Kr–C": -1.4, "Molière": 9.1}, "nuclear_stopping": {"Si on Ru": {"energy_in_the_laboratory_eV": 3834, "eV_Å²": {"r²SCAN": 702.0, "ZBL": 685.0}}, "Ru on Si": {"energy_in_the_laboratory_eV": 13796, "eV_Å²": {"r²SCAN": 2530.0, "ZBL": 2470.0}}}}]}, "electronic_states": {"about": "In r²SCAN. The screening is the energy as a share of the bare nuclei's repulsion. The spin is the excess of electrons with one spin over those with the other, or 2S. Where S² is well over S(S + 1), the determinant mixes several spin states, and its spin needn't be the true ground state's. Other methods' spins are given where their lowest configuration's differs. A dipole is positive if the second atom's end is. The next configuration's energy is over the lowest's, and is given only where one that was run lies within 1 eV. It has to differ in its numbers of σ, π, δ or φ electrons, or of doubly filled orbitals.", "values": [{"distance_Å": 0.2, "screening": 0.251, "electrons": "24 σ, 26 π, 8 δ", "spin": 2, "S²": 2.05, "highest_filled_level_eV": -5.42, "dipole_D": -0.81, "starts_tried": 9}, {"distance_Å": 0.25, "screening": 0.192, "electrons": "24 σ, 26 π, 8 δ", "spin": 2, "S²": 2.04, "highest_filled_level_eV": -5.24, "dipole_D": -1.93, "starts_tried": 10}, {"distance_Å": 0.3, "screening": 0.151, "electrons": "24 σ, 26 π, 8 δ", "spin": 2, "S²": 2.03, "highest_filled_level_eV": -5.06, "dipole_D": -2.83, "next_configuration_eV": 0.84, "starts_tried": 12}, {"distance_Å": 0.35, "screening": 0.122, "electrons": "24 σ, 26 π, 8 δ", "spin": 2, "S²": 2.1, "highest_filled_level_eV": -4.89, "dipole_D": -3.61, "next_configuration_eV": 0.52, "starts_tried": 16}, {"distance_Å": 0.4, "screening": 0.1, "electrons": "26 σ, 24 π, 8 δ", "spin": 0, "S²": 0.0, "highest_filled_level_eV": -4.21, "dipole_D": -1.79, "spin_in_other_methods": {"Hartree–Fock": 2}, "next_configuration_eV": 0.05, "starts_tried": 11}, {"distance_Å": 0.45, "screening": 0.0806, "electrons": "26 σ, 24 π, 8 δ", "spin": 0, "S²": 0.0, "highest_filled_level_eV": -4.27, "dipole_D": -1.73, "spin_in_other_methods": {"Hartree–Fock": 2}, "next_configuration_eV": 0.18, "starts_tried": 10}, {"distance_Å": 0.5, "screening": 0.0652, "electrons": "25 σ, 25 π, 8 δ", "spin": 2, "S²": 2.0, "highest_filled_level_eV": -4.16, "dipole_D": 0.31, "spin_in_other_methods": {"LDA": 0, "PBE0": 0, "ωB97M-V": 0, "MP2": 0, "CCSD(T)": 0}, "next_configuration_eV": 0.16, "starts_tried": 11}, {"distance_Å": 0.6, "screening": 0.0446, "electrons": "24 σ, 26 π, 8 δ", "spin": 2, "S²": 2.01, "highest_filled_level_eV": -4.8, "dipole_D": 2.88, "next_configuration_eV": 0.45, "starts_tried": 11}, {"distance_Å": 0.7, "screening": 0.0316, "electrons": "24 σ, 26 π, 8 δ", "spin": 2, "S²": 2.01, "highest_filled_level_eV": -4.98, "dipole_D": 2.81, "starts_tried": 11}, {"distance_Å": 0.8, "screening": 0.0227, "electrons": "24 σ, 26 π, 8 δ", "spin": 2, "S²": 2.01, "highest_filled_level_eV": -4.53, "dipole_D": 2.96, "next_configuration_eV": 0.62, "starts_tried": 11}, {"distance_Å": 0.9, "screening": 0.016, "electrons": "25 σ, 25 π, 8 δ", "spin": 2, "S²": 2.01, "highest_filled_level_eV": -4.06, "dipole_D": 1.95, "next_configuration_eV": 0.54, "starts_tried": 12}, {"distance_Å": 1.0, "screening": 0.011, "electrons": "26 σ, 24 π, 8 δ", "spin": 0, "S²": 0.0, "highest_filled_level_eV": -3.72, "dipole_D": 2.85, "spin_in_other_methods": {"Hartree–Fock": 2}, "next_configuration_eV": 0.52, "starts_tried": 9}, {"distance_Å": 1.1, "screening": 0.0073, "electrons": "26 σ, 24 π, 8 δ", "spin": 0, "S²": 0.0, "highest_filled_level_eV": -4.0, "dipole_D": 2.4, "starts_tried": 14}, {"distance_Å": 1.2, "screening": 0.00476, "electrons": "26 σ, 24 π, 8 δ", "spin": 0, "S²": 0.0, "highest_filled_level_eV": -4.19, "dipole_D": 1.25, "starts_tried": 36}, {"distance_Å": 1.3, "screening": 0.00301, "electrons": "26 σ, 24 π, 8 δ", "spin": 0, "S²": 0.0, "highest_filled_level_eV": -3.56, "dipole_D": 0.39, "spin_in_other_methods": {"Hartree–Fock": 2}, "next_configuration_eV": 0.87, "starts_tried": 35}, {"distance_Å": 1.4, "screening": 0.0018, "electrons": "26 σ, 24 π, 8 δ", "spin": 0, "S²": 0.0, "highest_filled_level_eV": -3.21, "dipole_D": 0.05, "spin_in_other_methods": {"Hartree–Fock": 2}, "next_configuration_eV": 0.16, "starts_tried": 37}, {"distance_Å": 1.5, "screening": 0.000898, "electrons": "27 σ, 24 π, 7 δ", "spin": 2, "S²": 2.01, "highest_filled_level_eV": -4.14, "dipole_D": -0.27, "spin_in_other_methods": {"LDA": 0, "ωB97M-V": 0, "MP2": 0, "CCSD(T)": 0}, "next_configuration_eV": 0.28, "starts_tried": 41}, {"distance_Å": 1.6, "screening": 0.000233, "electrons": "27 σ, 24 π, 7 δ", "spin": 2, "S²": 2.02, "highest_filled_level_eV": -4.3, "dipole_D": 0.21, "spin_in_other_methods": {"LDA": 0, "MP2": 0}, "next_configuration_eV": 0.25, "starts_tried": 39}, {"distance_Å": 1.8, "screening": -0.000557, "electrons": "27 σ, 24 π, 7 δ", "spin": 2, "S²": 2.03, "highest_filled_level_eV": -4.53, "dipole_D": 0.87, "spin_in_other_methods": {"MP2": 0}, "next_configuration_eV": 0.33, "starts_tried": 38}, {"distance_Å": 2.0, "screening": -0.000893, "electrons": "27 σ, 24 π, 7 δ", "spin": 2, "S²": 2.08, "highest_filled_level_eV": -4.43, "dipole_D": 1.21, "next_configuration_eV": 0.36, "starts_tried": 39}]}, "convergence_with_the_basis": [{"distance_Å": 0.35, "r²SCAN_eV": {"double_zeta": 3132.2, "triple_zeta": 3102.9, "quadruple_zeta": 3100.0}, "triple_over_quadruple_in_%": 0.1}, {"distance_Å": 0.8, "r²SCAN_eV": {"double_zeta": 254.1, "triple_zeta": 251.5, "quadruple_zeta": 251.0}, "triple_over_quadruple_in_%": 0.2}, {"distance_Å": 1.2, "r²SCAN_eV": {"double_zeta": 35.81, "triple_zeta": 35.16, "quadruple_zeta": 35.1}, "triple_over_quadruple_in_%": 0.2}, {"distance_Å": 1.5, "r²SCAN_eV": {"double_zeta": 5.544, "triple_zeta": 5.309, "quadruple_zeta": 5.29}, "triple_over_quadruple_in_%": 0.4}], "against_VASP": {"about": "How close VASP's PAW files can come. These are other runs than those above: r²SCAN without spin and with Fermi smearing of 0.3 eV, for the pair and its atoms, so that both codes treat spin and occupations alike. The values are free energies. VASP had its PBE-made files, a cubic box of 11 Å and the stated cutoff. Its error is against PySCF with all electrons, and includes those of its frozen cores, its overlapping spheres, its cutoff and its box, and that of PySCF's basis. The box's reached 3.5% in tests with Cs, at 3 eV. VASP's error is given as a percentage only where the all-electron repulsion is over 3 eV. A null is a run that didn't converge or finish, as VASP's may not where its spheres overlap far.", "values": [{"distance_Å": 0.8, "all_electrons_eV": 250.0, "VASP_eV": {"Si and Ru at 400 eV": 77.85, "Si and Ru_pv at 400 eV": 122.4, "Si_sv_GW and Ru_sv_GW at 900 eV": 294.4}, "error_in_%": {"Si and Ru at 400 eV": -68.9, "Si and Ru_pv at 400 eV": -51.1, "Si_sv_GW and Ru_sv_GW at 900 eV": 17.8}}, {"distance_Å": 0.9, "all_electrons_eV": 156.3, "VASP_eV": {"Si and Ru at 400 eV": 52.99, "Si and Ru_pv at 400 eV": 81.93, "Si_sv_GW and Ru_sv_GW at 900 eV": 172.6}, "error_in_%": {"Si and Ru at 400 eV": -66.1, "Si and Ru_pv at 400 eV": -47.6, "Si_sv_GW and Ru_sv_GW at 900 eV": 10.4}}, {"distance_Å": 1.0, "all_electrons_eV": 95.67, "VASP_eV": {"Si and Ru at 400 eV": 36.68, "Si and Ru_pv at 400 eV": 55.32, "Si_sv_GW and Ru_sv_GW at 900 eV": 103.2}, "error_in_%": {"Si and Ru at 400 eV": -61.7, "Si and Ru_pv at 400 eV": -42.2, "Si_sv_GW and Ru_sv_GW at 900 eV": 7.9}}, {"distance_Å": 1.1, "all_electrons_eV": 57.31, "VASP_eV": {"Si and Ru at 400 eV": 25.5, "Si and Ru_pv at 400 eV": 37.11, "Si_sv_GW and Ru_sv_GW at 900 eV": 61.09}, "error_in_%": {"Si and Ru at 400 eV": -55.5, "Si and Ru_pv at 400 eV": -35.2, "Si_sv_GW and Ru_sv_GW at 900 eV": 6.6}}, {"distance_Å": 1.2, "all_electrons_eV": 33.58, "VASP_eV": {"Si and Ru at 400 eV": 17.47, "Si and Ru_pv at 400 eV": 24.28, "Si_sv_GW and Ru_sv_GW at 900 eV": 35.26}, "error_in_%": {"Si and Ru at 400 eV": -48.0, "Si and Ru_pv at 400 eV": -27.7, "Si_sv_GW and Ru_sv_GW at 900 eV": 5.0}}, {"distance_Å": 1.3, "all_electrons_eV": 18.87, "VASP_eV": {"Si and Ru at 400 eV": 11.4, "Si and Ru_pv at 400 eV": 15.07, "Si_sv_GW and Ru_sv_GW at 900 eV": 19.51}, "error_in_%": {"Si and Ru at 400 eV": -39.6, "Si and Ru_pv at 400 eV": -20.2, "Si_sv_GW and Ru_sv_GW at 900 eV": 3.4}}, {"distance_Å": 1.4, "all_electrons_eV": 9.567, "VASP_eV": {"Si and Ru at 400 eV": 6.555, "Si and Ru_pv at 400 eV": 8.317, "Si_sv_GW and Ru_sv_GW at 900 eV": 9.803}, "error_in_%": {"Si and Ru at 400 eV": -31.5, "Si and Ru_pv at 400 eV": -13.1, "Si_sv_GW and Ru_sv_GW at 900 eV": 2.5}}, {"distance_Å": 1.5, "all_electrons_eV": 3.557, "VASP_eV": {"Si and Ru at 400 eV": 2.598, "Si and Ru_pv at 400 eV": 3.332, "Si_sv_GW and Ru_sv_GW at 900 eV": 3.656}, "error_in_%": {"Si and Ru at 400 eV": -27.0, "Si and Ru_pv at 400 eV": -6.3, "Si_sv_GW and Ru_sv_GW at 900 eV": 2.8}}, {"distance_Å": 1.6, "all_electrons_eV": -0.311, "VASP_eV": {"Si and Ru at 400 eV": -0.49, "Si and Ru_pv at 400 eV": -0.24, "Si_sv_GW and Ru_sv_GW at 900 eV": -0.267}}, {"distance_Å": 1.8, "all_electrons_eV": -4.188, "VASP_eV": {"Si and Ru at 400 eV": -4.104, "Si and Ru_pv at 400 eV": -4.112, "Si_sv_GW and Ru_sv_GW at 900 eV": -4.177}}, {"distance_Å": 2.0, "all_electrons_eV": -5.285, "VASP_eV": {"Si and Ru at 400 eV": -5.249, "Si and Ru_pv at 400 eV": -5.261, "Si_sv_GW and Ru_sv_GW at 900 eV": -5.282}}]}, "notes_on_the_results": {"doubts": ["At 1.4, 1.5, 1.6 Å MP2 is over 1.5 eV and over 10% from CCSD(T), so its second order isn't enough there."]}, "run_times": ["a free atom's levels in PySCF, in r²SCAN and then Hartree–Fock, to choose its frozen core, 2 runs (1 atoms): 2 to 31 s each on 16 vCPUs (AMD EPYC).", "all-electron runs of a free atom in PySCF: a search of its configurations in r²SCAN, and then LDA, PBE0, ωB97M-V, Hartree–Fock, MP2 and CCSD(T), 2 runs (1 atoms): 12 to 129 s each on 16 vCPUs (AMD EPYC).", "all-electron runs of the pair at each distance in PySCF: a search of its configurations in r²SCAN, and then LDA, PBE0, ωB97M-V, Hartree–Fock, MP2 and CCSD(T) (2 atoms): 3,343 s on 32 vCPUs (AMD EPYC).", "a search of the pair's configurations, in all-electron Hartree–Fock in PySCF (2 atoms): 1,398 s on 16 vCPUs (AMD EPYC).", "all-electron runs of a free atom in PySCF, from each high-spin filling of its s and d orbitals: r²SCAN, LDA, PBE0, ωB97M-V, Hartree–Fock, MP2 and CCSD(T) (1 atoms): 512 s on 16 vCPUs (AMD EPYC).", "all-electron r²SCAN single points without spin in PySCF, of the pair and its atoms (2 atoms): 104 s on 16 vCPUs (AMD EPYC)."]}